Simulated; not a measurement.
{"formula": "SrPb2NpO8", "space_group": "Cmmm", "property": "relaxed structure and formation energy", "method": {"name": "r²SCAN", "program": "dft", "known_error": "On compounds of Pa to Cm in our tests, with or without rVV10, it missed over 50 measured formation enthalpies by 0.07 to 0.08 eV per atom and 147 volumes by 2.2% on average."}, "notes": ["A learned potential took the relaxation's first steps, and DFT finished it. No distortion of lower symmetry was looked for, except any that an order of spins or orbitals brings, so the crystal may be unstable against one.", "The values with spin–orbit coupling rest on a further run, with no atom moved and the spins started along c. All the others leave it out. With Pa to Cm we haven't tested the coupling's effect on the formation energy against measurement, and it can differ much between functionals and between programs.", "The hull is built from a list of measured and predicted phases of these elements, in the same method. Most of those were relaxed by a learned potential and then loosely by DFT, which in a few left the potential's cell as it was.", "In our tests the cohesive energies of Th to Cm missed by up to 1 eV per atom.", "Without spin–orbit coupling, which lowers free atoms of Tl, Pb, Bi and Po, the cohesive energy is too high.", "A label such as O1 counts that element's sites, in the structure's order.", "The formation energy is relative to fcc Sr (ferromagnetic in r²SCAN, unlike the real metal; the moments lower that metal by about 8 meV per Sr atom), fcc Pb, α-Np and O₂ molecules.", "Our list of phases has no other structure of this formula, so none was compared.", "A partly filled 5f shell has several states in r²SCAN, and a calculation can end in one that is up to 0.1 eV per atom above the lowest, with another gap and another ranking of the magnetic orders.", "The moments on neptunium are the spins alone, without the orbital moment, which opposes the spin and is usually as large or larger. The real moments on neptunium, and their order, may be quite different, or they may vanish.", "Neptunium has no stable isotope, so this crystal is radioactive.", "Its gap is called direct or indirect in the zone of the magnetic cell, which is twice as large as the crystal's primitive cell and folds its bands. r²SCAN puts the filled 5f levels of neptunium too high and the empty ones too low, so the real gap may be much wider than r²SCAN's, as it was by 1.5 to 2 eV in our tests of three dioxides.", "r²SCAN can choose the wrong magnetic order, or give one to a crystal that really has none."], "caution": "Some of these results are doubtful; see the notes after them.", "structure": {"cell": {"a": 7.233, "b": 7.429, "c": 6.831}, "sites": [["Sr", "2a", 0, 0, 0], ["Pb", "4l", 0, 0.5, 0.2517], ["Np", "2d", 0, 0, 0.5], ["O", "4i", 0, 0.3222, 0], ["O", "4j", 0, 0.3081, 0.5], ["O", "8o", 0.1911, 0, 0.2926]], "relaxed_in": "r²SCAN", "before_relaxation": {"source": "a calculated one from the Alexandria database", "space_group": "Cmmm", "cell": {"a": 7.409, "b": 7.502, "c": 6.99}, "sites": [["Sr", "2a", 0, 0, 0], ["Pb", "4l", 0, 0.5, 0.2514], ["Np", "2d", 0, 0, 0.5], ["O", "4i", 0, 0.3212, 0], ["O", "4j", 0, 0.303, 0.5], ["O", "8o", 0.1832, 0, 0.2959]]}}, "values": {"formation_energy_eV_per_atom": -2.01, "energy_above_hull_meV_per_atom": 110, "cohesive_energy_eV_per_atom": 4.89, "band_gap_eV": 0.91, "gap_is_direct": true, "least_direct_gap_eV": 0.91, "density_g_per_cm3": 7.85, "volume_Å3_per_atom": 15.29, "magnetic_order": "antiferromagnetic", "kind_of_order_is_decided_in_this_method": false, "net_moment_μB_per_formula_unit": 0.0, "formation_energy_with_spin_orbit_eV_per_atom": -1.989, "band_gap_with_spin_orbit_eV": 0.84, "dimensions_of_bonding": 3, "is_polar": false, "nearest_neighbours_Å": {"Np–O": 1.98, "Pb–O": 2.17, "Sr–O": 2.39}, "neighbours": {"Sr": "6 O (2 at 2.39 and 4 at 2.43 Å) [SrO₆ octahedron, angles 69 to 111°]", "Pb": "6 O (2 at 2.17, 2 at 2.22 and 2 at 2.25 Å) [PbO₆ octahedron, angles 75 to 102°]", "Np": "6 O (4 at 1.98 and 2 at 2.29 Å) [NpO₆ octahedron, uneven bonds]", "O1": "2 Pb at 2.17 Å (105° apart) and 1 Sr at 2.39 Å", "O2": "2 Pb at 2.22 Å and 1 Np at 2.29 Å", "O3": "1 Np at 1.98 Å, 1 Pb at 2.25 Å and 1 Sr at 2.43 Å"}, "shortest_distances_of_other_pairs_Å": {"Pb–Pb": 3.39, "Sr–Np": 3.42, "Pb–Np": 3.99}, "lowest_mixture_of_other_formulas": [{"formula": "PbO2", "space_group": "P4_2/mnm", "share_of_atoms": 0.5, "formation_energy_eV_per_atom": -0.964, "structure_is_from": "the Materials Project"}, {"formula": "SrNpO4", "space_group": "Pbcm", "share_of_atoms": 0.5, "formation_energy_eV_per_atom": -3.276, "structure_is_by_analogy": true}], "energy_above_that_mixture_meV_per_atom": 110}, "notes_on_the_results": {"notes": ["The lowest orders that were compared lie within 1 meV per magnetic atom of each other, so in this method the crystal would order only below about 10 K, if at all, unless other pairs of spins couple more strongly.", "Through its 6 O, Sr shares edges with 2 Np, and corners with 8 Pb. Through its 6 O, Pb shares edges with 2 Pb, and corners with 4 Sr and 4 Np. Through its 6 O, Np shares edges with 2 Sr, and corners with 8 Pb.", "The magnetic order is undecided, since the lowest states are too close to rank with confidence.", "The gap depends on the order: in r²SCAN and on the same k-points, another state, with a net moment of 1.0 μB per formula unit, has a gap that is 0.07 eV narrower.", "Spin–orbit coupling changes the gap by at most a third, and on average narrows the direct gaps by under a third of the least one, so the bands are taken not to be inverted by it."]}, "run_times": {"relaxation_and_ground_state": ["The learned potential PET-OMat, first guess at the structure, which DFT may not use (12 atoms): 7 s on 4 vCPUs (AMD EPYC).", "r²SCAN single point, 9 runs: from 8 s (12 atoms, 72 k-points, spin-polarised, light settings) to 27 s (12 atoms, 216 k-points, spin-polarised) on 4 vCPUs, summing to 2.9 min.", "r²SCAN single point, 10 runs (spin-polarised): from 7 s to 72 s (both of those: 24 atoms, 32 k-points, light settings) on 16 vCPUs, summing to 4.5 min.", "r²SCAN relaxation (12 atoms, 96 k-points, spin-polarised, 7 steps): 24 s on 16 vCPUs (AMD EPYC).", "r²SCAN single point with band energies, 3 runs (24 atoms, spin-polarised): from 12 s (36 k-points, bands at 15 k-points) to 38 s (108 k-points, bands at 20 k-points) on 16 vCPUs, summing to 83 s.", "r²SCAN+SOC single point with band energies, 2 runs (24 atoms, 36 k-points): 5.4 min (bands at 15 k-points) and 31 min (with a search for the band edges over many further k-points) on 16 vCPUs (Intel Xeon).", "Together these used 12 vCPU-hours."]}}